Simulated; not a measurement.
{"formula": "Ba2MnSi2O7", "space_group": "P-42_1m", "property": "magnetic ordering temperature, exchange couplings and magnons", "method": {"name": "r²SCAN+U (U = 1.7 eV on Mn) fit to collinear orders' energies, with a classical Monte Carlo", "program": "The DFT code and UppASD 6.0.2", "known_error": "On oxides and fluorides with a U it was mostly too low, and came within a quarter of the measured ordering temperature for 7 of 9 in our first test but only 1 of 11 in a second, where it gave 0.1 to 2 times the measured one, and it was far too high for a ferromagnetic iodide."}, "notes": ["These values belong to the calculated collinear order, which may well not be the real one, and another order would have others.", "The couplings are from the energies of collinear orders, with the relaxed crystal held. 13 runs were made, in cells of up to 48 atoms. The k-meshes have 12 to 27 points.", "The magnons are from linear spin-wave theory without anisotropy.", "The Curie–Weiss temperature is much rougher than an ordering temperature, and can have the wrong sign where couplings compete.", "A coupling's neighbours are the number of such pairs that an atom of its first site has, on average.", "With the same couplings, quantum spins S would have mean-field and Curie–Weiss temperatures (S + 1)/S times as large as these classical ones.", "With a U the couplings and magnons may still be too strong. Classical spins order too low, which can hide that in the temperature.", "The remaining notes are on the crystal's structure and ground state.", "In our tests on oxides of divalent Mn or Ni, the gap in r²SCAN with a U was mostly too narrow, by up to 1.8 eV.", "r²SCAN+U can choose the wrong magnetic order, or give one to a crystal that really has none."], "structure": {"cell": {"a": 8.354, "c": 5.385}, "sites": [["Ba", "4e", 0.1655, 0.6655, 0.4902], ["Mn", "2a", 0, 0, 0], ["Si", "4e", 0.3652, 0.8652, 0.047], ["O", "2c", 0, 0.5, 0.86], ["O", "4e", 0.3603, 0.8603, 0.7492], ["O", "8f", 0.0768, 0.2006, 0.8158]], "relaxed_in": "r²SCAN+U (U = 1.7 eV on Mn)", "starting_structure": "a calculated one from the Open Quantum Materials Database"}, "values": {"neel_temperature_K": 3.3, "mean_field_temperature_K": 5.7, "curie_weiss_temperature_K": -5.5, "model_keeps_the_order": true, "magnon_bandwidth_meV": 0.61, "fastest_magnon_speed_km_per_s": 0.36, "slowest_magnon_speed_km_per_s": 0.09, "mean_spins_with_what_they_induce_μB": {"Mn": 5.0}, "chief_couplings": [{"pair": "Mn–Mn", "distance_Å": 5.39, "neighbours": 2, "spins": "parallel", "J_meV": 0.03}, {"pair": "Mn–Mn", "distance_Å": 5.91, "neighbours": 4, "spins": "opposed", "J_meV": -0.36}, {"pair": "Mn–Mn", "distance_Å": 8.35, "neighbours": 4, "spins": "parallel", "J_meV": -0.01}]}, "ground_state": {"method": "r²SCAN+U", "program": "dft", "energy_above_hull_meV_per_atom": 0, "magnetic_order": "antiferromagnetic"}, "notes_on_the_results": {"notes": ["They are fitted to E = −Σ J e·e over pairs of unit vectors, so a positive J favours parallel spins. There are 4 couplings, out to 8.4 Å, which take in those of longer bonds. Of the couplings, 1 is too small to tell from none, and taken as none. The fit misses the energies by 0.00 meV per spin, where those energies span 1.5 meV per spin.", "All of one atom's couplings add up to: Mn +1.46 meV. In such a sum each counts as positive where it favours this order. In the model, parallel spins lie 1.4 meV per spin above this order, with the structure held.", "In the model this order is stable against every small turn, so no spiral, canting or other order lies lower."]}, "run_times": {"this_property": ["r²SCAN+U single point, 3 runs (spin-polarised): from 31 s (24 atoms, 24 k-points) to 49 s (48 atoms, 12 k-points) on 4 vCPUs (AMD EPYC), summing to 1.9 min.", "r²SCAN+U single point, 10 runs (48 atoms, spin-polarised): from 15 s to 25 s (both of those: 3×3×3 k-mesh) on 16 vCPUs (AMD EPYC), summing to 3.5 min.", "UppASD, classical Heisenberg Monte Carlo temperature scan with the model's ground state and spin waves (2 spins and 10 couplings per cell, supercells of some thousands of spins): 20 s on 16 vCPUs (AMD EPYC).", "Together these used 69 vCPU-minutes."]}}